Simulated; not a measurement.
{"formula": "Sr3CuAu", "space_group": "C2/m", "property": "electric field gradients and quadrupole couplings", "method": {"name": "r²SCAN", "program": "dft", "known_error": "These runs use's own PAW data, which differ from the ground state's."}, "notes": ["The gradients are for atoms at rest. Vzz is the tensor's principal value of largest size. A coupling is the size of eQVzz/h, for the isotope's tabulated quadrupole moment Q (Stone, IAEA, INDC(NDS)-0833, 2021). A site's number counts its element's sites in the structure's order.", "Spin–orbit coupling is left out, which can move the gradients at and beside Au. In our tests it moved some heavy elements' by next to nothing, and Bi's in Bi₂Se₃ by over half."], "caution": "Some of these results are doubtful; see the notes after them.", "structure": {"cell": {"a": 17.338, "b": 4.327, "c": 9.006, "beta": 92.41}, "sites": [["Sr", "4i", 0.0515, 0, 0.3287], ["Sr", "4i", 0.2379, 0, 0.6861], ["Sr", "4i", 0.3946, 0, 0.0649], ["Cu", "4i", 0.2235, 0, 0.0403], ["Au", "4i", 0.3948, 0, 0.4251]], "relaxed_in": "r²SCAN", "starting_structure": "a calculated one from the Alexandria database"}, "values": {"sites": {"Sr1": {"Vzz_1e21_V_per_m2": 2.2, "asymmetry": 0.46, "isotope": "87Sr", "quadrupole_coupling_size_MHz": 16.2, "highest_NQR_line_MHz": 2.66}, "Sr2": {"Vzz_1e21_V_per_m2": 1.72, "asymmetry": 0.88, "isotope": "87Sr", "quadrupole_coupling_size_MHz": 12.7, "highest_NQR_line_MHz": 1.97}, "Sr3": {"Vzz_1e21_V_per_m2": -2.11, "asymmetry": 1.0, "isotope": "87Sr", "quadrupole_coupling_size_MHz": 15.5, "highest_NQR_line_MHz": 2.37}, "Cu": {"Vzz_1e21_V_per_m2": 3.79, "asymmetry": 0.86, "isotope": "63Cu", "quadrupole_coupling_size_MHz": 20.2, "highest_NQR_line_MHz": 11.2}, "Au": {"Vzz_1e21_V_per_m2": -13.3, "asymmetry": 0.33, "Vzz_axis": "at 88° to its shortest bond (to Sr)", "isotope": "197Au", "quadrupole_coupling_size_MHz": 175, "highest_NQR_line_MHz": 89.2}}}, "ground_state": {"method": "r²SCAN", "program": "dft", "energy_above_hull_meV_per_atom": 64, "magnetic_order": "none"}, "notes_on_the_results": {"notes": ["By Löwdin's projections in the DFT code, Au's d orbitals hold 9.71 electrons, and dxy + dx²−y² − (dxz + dyz)/2 − dz² is 0.00, with z along the axis of Vzz. These counts move charge from anions to cations, so they compare only between sites with like neighbours, and to about 0.03 electron. A positive imbalance makes Vzz more positive, but uneven p orbitals, which aren't counted, often outweigh it.", "The gradient at Au is less sure than the known error says. Those of linear gold(I) were 11 to 38% too small, and those of square-planar gold(III) up to 1.9 mm/s off, most of all where the measured one is near zero.", "At Sr1, Sr2, Sr3 and Cu, a coarser mesh of k-points may change the gradient by up to a quarter, or by 0.04 × 10²¹ V/m² where it is small.", "Where the asymmetry is near 1, Vzz's sign and axis say little.", "The remaining notes are on the crystal's structure and ground state.", "Started from a learned potential's guess instead, DFT relaxes the crystal into another form, with space group C2/m and 35.43 Å³ per atom, which is 9 meV per atom lower, and which the energy above the hull doesn't count."]}, "run_times": {"this_property": ["r²SCAN single point with electric field gradients (10 atoms, 1,260 k-points): 2.4 min on 16 vCPUs (Intel Xeon).", "r²SCAN single point with electric field gradients on a coarser k-mesh as a check (10 atoms, 600 k-points): 2.8 min on 4 vCPUs (Intel Xeon).", "r²SCAN single point (10 atoms, 270 k-points): 21 s on 16 vCPUs (AMD EPYC).", "Together these used 56 vCPU-minutes."]}}